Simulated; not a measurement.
{"formula": "C12H12Cl4N2Pd", "space_group": "P-1", "property": "spin–orbit splittings at the band edges", "method": {"name": "r²SCAN with spin–orbit coupling", "program": "dft", "known_error": "In our tests on 11 semiconductors with no atom heavier than tellurium, r²SCAN's split-off energies were typically 5% under the measured ones (in Carrier and Wei, arXiv:cond-mat/0403409), while its gaps are usually too narrow, and its spin splittings have had only one test against measurement (Sakano et al., arXiv:1205.3005)."}, "notes": ["The bands, and so the gap, were made self-consistent with spin–orbit coupling, with no atom moved.", "The crystal has an inversion, which with time reversal keeps every level twofold, so no band's spins are split.", "Coordinates of k are in the reciprocal axes of the conventional cell."], "caution": "The crystal's structure or ground state is in some doubt; see the notes after the results.", "values": {"r²SCAN_gap_without_the_coupling_eV": 1.36, "r²SCAN_gap_with_the_coupling_eV": 1.29, "valence_top_at": "zone-boundary point k = (0, 0.5, 0.5)", "conduction_bottom_at": "zone-boundary point k = (0, 0, 0.5)", "valence_spin_splitting_meV": 0, "valence_spin_splitting_coefficient_α_eV_Å": 0, "conduction_spin_splitting_meV": 0, "conduction_spin_splitting_coefficient_α_eV_Å": 0}, "structure": {"cell": {"a": 6.682, "b": 7.163, "c": 8.048, "alpha": 71.41, "beta": 74.4, "gamma": 78.68}, "sites": [["N", "2i", 0.2104, 0.536, 0.7232], ["H", "2i", 0.1287, 0.7168, 0.4873], ["H", "2i", 0.152, 0.6481, 0.7839], ["H", "2i", 0.2696, 0.4545, 0.3284], ["H", "2i", 0.3001, 0.3523, 0.9533], ["H", "2i", 0.4501, 0.1394, 0.3225], ["H", "2i", 0.4542, 0.0766, 0.8154], ["Pd", "1a", 0, 0, 0], ["C", "2i", 0.1985, 0.5704, 0.5518], ["C", "2i", 0.2777, 0.424, 0.4674], ["C", "2i", 0.2976, 0.3632, 0.8169], ["C", "2i", 0.3711, 0.2402, 0.5591], ["C", "2i", 0.3793, 0.212, 0.7383], ["C", "2i", 0.4572, 0.0924, 0.4632], ["Cl", "2i", 0.079, 0.0592, 0.2417], ["Cl", "2i", 0.2481, 0.7217, 0.0238]], "relaxed_in": "r²SCAN+rVV10", "starting_structure": "a measured one from the Crystallography Open Database"}, "ground_state": {"method": "r²SCAN+rVV10", "program": "dft", "energy_above_hull_meV_per_atom": 179, "magnetic_order": "none"}, "notes_on_the_results": {"notes": ["Without the coupling, the valence edge at the zone-boundary point k = (0, 0.5, 0.5) has three levels within 225 meV. With it, the second pair of levels there lies 151 meV lower than the first, and the third 392 meV lower. The closest fit to one threefold level has a split-off energy of 275 meV. That doesn't count as a value, since without the coupling another level lies only 237 meV beyond them, and may be among those pairs.", "Without the coupling, the conduction edge isn't a threefold level that lies clear of the other bands, so it gets no split-off energy.", "The remaining notes are on the crystal's structure and ground state.", "In our tests on crystals of molecules, so narrow a gap in r²SCAN+rVV10 was typically 25 to 40% narrower than HSE06's."]}, "run_times": {"this_property": ["r²SCAN single point, 2 runs (31 atoms): 8 s (36 k-points) and 15 s (144 k-points) on 16 vCPUs (AMD EPYC).", "r²SCAN single point with band energies, 2 runs (31 atoms, 36 k-points): 8 s (bands at 14 k-points) and 14 s (bands at 118 k-points) on 16 vCPUs (AMD EPYC).", "r²SCAN+SOC single point with band energies (31 atoms, 36 k-points, with a search for the band edges over many further k-points): 19 s on 16 vCPUs (AMD EPYC).", "Together these used 17 vCPU-minutes."]}}